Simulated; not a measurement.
{"material": "amorphous Zn₄₈In₃₅Ga₁₇ oxide", "family": "amorphous oxide semiconductors", "design": {"base": "Zn", "second": "In", "second_percent": 35, "third": "Ga", "third_percent": 17, "fourth": null, "fourth_percent": 0}, "nominal_atomic_percent": {"Ga": 7.52, "In": 15.49, "O": 55.75, "Zn": 21.24}, "method": "One cell of this glass, which learned potentials quenched from the melt and DFT then relaxed. One cell's values scatter about the glass's. Springs kept the hot anions from pairing. So fast a quench leaves more disorder than a real glass has, and the composition may really crystallise or unmix. VASP then calculated the cells in r²SCAN+rVV10 at one k-point, without spin. A cell counts as relaxed if no force is over 0.15 eV/Å. A learned potential proposes how the ions follow a strain or a field, and directions in which it slides are pinned. That can leave one cell's modulus a fifth too high. The moduli are Voigt's averages, an upper bound. Neighbours are counted within 1.32 times the cation's usual distance to its three nearest anions, and their means are over the cations. The mean bond length averages each kind of bond's median. The formation energy is from the elements' crystals and molecules, whose runs had their own cutoff and k-meshes, with no correction. The electrons' responses are plain r²SCAN's. ε∞ is from our DFT code, by perturbation theory on a 3×3×3 mesh, with the cells as VASP had relaxed them. The ions' part of κ is VASP's, with Born charges from a finite field at one k-point. The spectrum is VASP's, of independent electrons on a 3×3×3 mesh, with the empty bands raised by HSE06's shift. Tauc's line is fitted where α is 30,000 to 200,000 per cm, and no gap is given where it ends well below the cells' lowest transitions. The index is at 633 nm, from our DFT code's ε∞, with that spectrum's dispersion.", "check_against_measurements": {"summary": "Against measurements on dense films and bulk glasses of oxides and oxynitrides, this method's mean error, and its root-mean-square error in a change, were: density 1% low and 5% (45 cases); Young's modulus 18% low and 21% (29 cases); index 1% high and 3% (34 cases); dielectric constant κ 3% low and 37% (76 cases); Tauc gap 13% low and 23% (31 cases, and 1 with no value). Over amorphous materials of all sorts, they were 1% high and 2% for 50 bond lengths, and 1% high and 13% for 53 coordination numbers. No formation energy or thermal conductivity was compared. Those cases had ε∞ from VASP's finite field at one k-point, so the index and κ with our DFT code's ε∞ haven't been compared with measurements.", "properties": {"density": {"bar": "met", "least_change_taken_as_resolved": "12%"}, "Young's modulus": {"bar": "missed, with an error in a change of 21% (23% among films), against a bar of 11% and 64% for predicting no change", "least_change_taken_as_resolved": "26%"}, "refractive index": {"bar": "missed, with an error in a change of 4.1% among films, against a bar of 3.5% and 19% for predicting no change", "least_change_taken_as_resolved": "7%"}, "dielectric constant κ": {"bar": "missed, with an error in a change of 37% (45% among films), against a bar of 15% and 90% for predicting no change", "least_change_taken_as_resolved": "57%"}, "mean bond length": {"bar": "missed, with an error in a change of 2.7% among films, against a bar of 2% and 22% for predicting no change", "least_change_taken_as_resolved": "4%"}, "mean coordination number": {"bar": "missed, with an error in a change of 13% (15% among films), against a bar of 10% and 69% for predicting no change", "least_change_taken_as_resolved": "17%"}}}, "atoms_in_the_cell": {"Ga": 7, "In": 15, "O": 54, "Zn": 21}, "density_g_per_cm3": 5.674, "youngs_modulus_gpa": 82.481, "mean_coordination": 4.419, "mean_bond_length_angstrom": 2.013, "formation_energy_ev_per_atom": -1.681, "static_dielectric_constant": 12.147, "refractive_index": 2.124, "bulk_modulus_gpa": 91.957, "shear_modulus_gpa": 30.537, "electronic_dielectric_constant": 4.167, "hse06_gap_between_levels_at_gamma_ev": 2.175, "failures": [], "structure_from_the_learned_potential": {"cubic_cell_side_angstrom": 10.943, "positions_angstrom": {"Ga": [[4.027, 6.49, 9.268], [0.087, 0.083, 1.537], [0.852, 0.112, 9.425], [6.219, 4.719, 7.733], [3.317, 4.064, 7.193], [10.035, 7.972, 5.728], [8.609, 0.879, 9.158]], "In": [[5.396, 2.508, 5.06], [1.833, 1.519, 6.718], [7.336, 10.643, 6.274], [10.495, 5.248, 3.519], [0.1, 3.303, 9.138], [3.681, 9.616, 8.1], [7.88, 3.822, 10.515], [7.37, 7.507, 3.82], [4.012, 7.26, 5.193], [1.257, 6.958, 8.006], [6.839, 7.684, 7.256], [1.716, 3.082, 0.991], [9.598, 8.618, 9.596], [5.177, 10.394, 3.598], [7.595, 10.18, 1.272]], "O": [[10.174, 7.576, 7.617], [5.711, 9.043, 0.464], [1.097, 1.513, 2.132], [7.832, 5.216, 6.998], [6.005, 6.492, 2.555], [0.429, 7.457, 9.975], [6.518, 3.653, 1.133], [9.365, 8.223, 3.878], [8.043, 1.259, 7.444], [0.858, 4.423, 10.704], [2.413, 0.509, 5.085], [9.261, 2.444, 9.909], [4.36, 5.923, 10.94], [3.622, 10.855, 2.215], [5.454, 6.359, 8.138], [5.631, 0.509, 5.355], [3.785, 2.736, 0.44], [3.601, 9.082, 4.274], [4.112, 10.904, 9.732], [0.098, 5.036, 7.958], [6.183, 3.766, 9.277], [2.915, 7.849, 1.497], [6.355, 0.886, 2.332], [2.71, 8.098, 6.7], [10.94, 6.313, 5.285], [9.272, 0.46, 2.045], [2.103, 3.676, 5.846], [0.003, 2.156, 7.359], [0.532, 9.7, 2.772], [0.121, 6.529, 1.913], [0.095, 9.512, 5.628], [9.032, 5.455, 10.101], [7.079, 3.212, 4.094], [7.376, 0.122, 10.265], [3.101, 5.965, 3.979], [1.87, 10.666, 7.925], [1.401, 4.355, 2.694], [10.038, 10.622, 9.063], [8.755, 0.624, 4.845], [3.064, 8.048, 9.371], [1.372, 1.805, 9.99], [9.151, 8.86, 0.695], [3.327, 2.401, 7.921], [5.733, 9.54, 7.646], [1.032, 10.186, 0.108], [6.889, 9.394, 3.149], [5.044, 4.058, 6.426], [9.937, 3.577, 5.017], [8.193, 8.757, 6.089], [8.406, 5.559, 3.589], [7.686, 8.113, 9.087], [2.849, 5.488, 8.214], [4.0, 2.649, 3.49], [6.019, 7.122, 5.419]], "Zn": [[9.502, 1.89, 6.124], [6.396, 9.529, 9.582], [6.812, 4.775, 2.676], [5.002, 4.178, 10.824], [1.956, 9.581, 5.516], [10.204, 8.228, 2.135], [4.982, 7.357, 1.215], [1.853, 8.382, 10.916], [2.542, 1.2, 3.339], [2.415, 9.281, 2.719], [2.096, 6.3, 2.356], [3.417, 1.724, 9.697], [7.999, 1.512, 3.272], [5.13, 2.221, 1.802], [10.675, 5.926, 0.094], [9.956, 10.197, 4.144], [9.263, 5.876, 8.201], [8.192, 4.448, 5.229], [0.297, 4.492, 6.139], [2.778, 4.098, 4.058], [4.285, 10.329, 0.535]]}}, "structure_relaxed_by_dft": {"cubic_cell_side_angstrom": 10.918, "positions_angstrom": {"Ga": [[4.015, 6.479, 9.274], [0.081, 0.083, 1.529], [0.844, 0.119, 9.39], [6.212, 4.695, 7.715], [3.317, 4.064, 7.17], [10.003, 7.974, 5.721], [8.582, 0.891, 9.142]], "In": [[5.365, 2.5, 5.056], [1.839, 1.516, 6.686], [7.312, 10.622, 6.262], [10.479, 5.249, 3.499], [0.118, 3.307, 9.112], [3.678, 9.587, 8.051], [7.864, 3.814, 10.493], [7.353, 7.48, 3.83], [4.015, 7.205, 5.178], [1.253, 6.945, 7.976], [6.83, 7.66, 7.262], [1.731, 3.067, 0.96], [9.56, 8.591, 9.58], [5.149, 10.367, 3.595], [7.555, 10.156, 1.284]], "O": [[10.143, 7.567, 7.61], [5.697, 9.039, 0.484], [1.07, 1.528, 2.122], [7.831, 5.202, 6.979], [5.943, 6.47, 2.607], [0.432, 7.453, 9.942], [6.51, 3.646, 1.136], [9.339, 8.208, 3.871], [8.009, 1.278, 7.428], [0.908, 4.437, 10.656], [2.439, 0.496, 5.069], [9.266, 2.448, 9.906], [4.317, 5.907, 0.04], [3.588, 10.816, 2.217], [5.46, 6.334, 8.158], [5.608, 0.505, 5.346], [3.79, 2.709, 0.429], [3.609, 9.035, 4.278], [4.176, 10.855, 9.681], [0.12, 5.025, 7.927], [6.17, 3.726, 9.258], [2.918, 7.836, 1.499], [6.332, 0.869, 2.336], [2.7, 8.056, 6.683], [10.911, 6.306, 5.271], [9.239, 0.454, 2.057], [2.101, 3.645, 5.823], [0.008, 2.137, 7.349], [0.532, 9.677, 2.773], [0.129, 6.524, 1.899], [0.09, 9.524, 5.621], [9.016, 5.442, 10.075], [7.053, 3.202, 4.094], [7.349, 0.15, 10.265], [3.045, 5.95, 3.978], [1.881, 10.644, 7.898], [1.388, 4.335, 2.659], [10.003, 10.593, 9.038], [8.723, 0.624, 4.844], [3.071, 8.053, 9.357], [1.394, 1.807, 9.959], [9.112, 8.845, 0.699], [3.35, 2.387, 7.882], [5.718, 9.514, 7.59], [1.037, 10.168, 0.103], [6.857, 9.354, 3.159], [5.036, 4.083, 6.38], [9.923, 3.569, 4.978], [8.171, 8.731, 6.081], [8.391, 5.544, 3.557], [7.634, 8.13, 9.095], [2.843, 5.482, 8.198], [3.99, 2.633, 3.474], [6.016, 7.076, 5.432]], "Zn": [[9.477, 1.9, 6.108], [6.328, 9.565, 9.556], [6.761, 4.754, 2.7], [4.99, 4.175, 10.803], [1.954, 9.543, 5.499], [10.177, 8.209, 2.13], [4.985, 7.352, 1.232], [1.854, 8.365, 10.898], [2.508, 1.2, 3.326], [2.404, 9.24, 2.74], [2.111, 6.259, 2.302], [3.459, 1.701, 9.652], [7.969, 1.521, 3.273], [5.125, 2.206, 1.785], [10.669, 5.915, 0.087], [9.925, 10.188, 4.118], [9.261, 5.853, 8.174], [8.176, 4.442, 5.209], [0.308, 4.481, 6.108], [2.766, 4.076, 4.024], [4.234, 10.301, 0.531]]}}, "run_times": ["r²SCAN response to a field in our DFT code, 4 runs (97 to 104 atoms): 24 to 33 s each on one H100."]}